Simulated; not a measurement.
{"formula": "K3Na5Cl8", "space_group": "R-3m", "property": "effective masses", "method": {"name": "r²SCAN+rVV10 without spin–orbit coupling or phonons, as the bare bands' conductivity masses, averaged over each edge's carriers at 300 K", "program": "The DFT code and BoltzTraP2 26.3.1", "known_error": "We have no test on bands as narrow as its holes', whose masses depend strongly on the functional, and whose real carriers often hop as small polarons, while in our tests the electrons' masses of 12 semiconductors were 8% off HSE06's."}, "notes": ["A carrier's mass is the harmonic mean over directions.", "The distance to the next band is the least at one k-point, among the states within 0.1 eV of the edge.", "The remaining notes are on the crystal's structure and ground state.", "The gap of a halide in r²SCAN+rVV10 is typically 25 to 35% too narrow, by our tests."], "structure": {"cell": {"a": 8.215, "c": 20.339}, "sites": [["K", "9d", 0.5, 0, 0.5], ["Na", "3a", 0, 0, 0], ["Na", "3b", 0, 0, 0.5], ["Na", "9e", 0.5, 0, 0], ["Cl", "6c", 0, 0, 0.26], ["Cl", "18h", 0.1604, 0.8396, 0.5897]], "relaxed_in": "r²SCAN+rVV10", "starting_structure": "a calculated one from the Alexandria database"}, "values": {"electron_mass_mₑ": 0.43, "electron_density_of_states_mass_mₑ": 0.43, "effective_density_of_conduction_states_at_300_K_per_cm3": 7e+18, "conduction_bottom_at": "Γ", "distance_to_the_next_conduction_band_eV": 1.49, "hole_mass_mₑ": 3.8, "hole_masses_by_direction_mₑ": {"in the ab plane": 3.9, "along c": 3.5}, "hole_density_of_states_mass_mₑ": 5.2, "effective_density_of_valence_states_at_300_K_per_cm3": 3e+20, "valence_top_at": "Γ", "distance_to_the_next_valence_band_eV": 0.0}, "ground_state": {"method": "r²SCAN+rVV10", "program": "dft", "energy_above_hull_meV_per_atom": 24, "magnetic_order": "none"}, "run_times": {"this_property": ["r²SCAN+rVV10 single point with band energies (16 atoms, 3×3×3 k-mesh, bands at 19 k-points): 9 s on 4 vCPUs (Intel Xeon).", "r²SCAN+rVV10 single point with band energies, 5 runs (16 atoms, 3×3×3 k-mesh): from 6 s (bands at 22 k-points) to 30 s (bands at 320 k-points) on 16 vCPUs (Intel Xeon), summing to 82 s.", "BoltzTraP2, band interpolation and Boltzmann transport (16 atoms, 15 bands, 277 irreducible k-points): 11 s on 4 vCPUs (Intel Xeon).", "Together these used 23 vCPU-minutes."]}}